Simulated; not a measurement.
{"formula": "Lu4Zr3O12", "space_group": "P1", "property": "point defect", "of": {"defect": "Mg on Lu's site", "site": ["Lu", "1a", 0, 0, 0]}, "method": {"name": "r²SCAN supercell at one k-point, searched from several starting structures in PBEsol, corrected for its size, and set against HSE06's band edges", "program": "VASP 6.6.1, with our DFT code for the band edges and the permittivity, and pydefect 0.10.1 for the correction", "known_error": "Twenty-four acceptors' levels were 0.26 eV from measured ones on average, and mostly too deep; formation energies were 0.5 eV off for Schottky and Frenkel pairs, nearly all in halides, and a like calculation of neutral oxygen vacancies was 0.8 eV off."}, "notes": ["This Mg has no valence electron left to give once the defect's charge is −1, so at +1 the further holes are on the host's atoms. Only the nearest neighbours are listed, so longer bonds may be left out.", "The remaining notes are on the crystal's structure and ground state.", "The gap in r²SCAN is typically 20 to 30% too narrow, by our tests."], "caution": "Some of these results are doubtful; see the notes after them.", "structure": {"cell": {"a": 6.299, "b": 6.316, "c": 6.323, "alpha": 99.11, "beta": 99.59, "gamma": 99.35}, "sites": [["Lu", "1a", 0, 0, 0], ["Lu", "1a", 0.0888, 0.5499, 0.2497], ["Lu", "1a", 0.5334, 0.2961, 0.1751], ["Lu", "1a", 0.7014, 0.8251, 0.469], ["Zr", "1a", 0.2505, 0.0791, 0.5487], ["Zr", "1a", 0.3924, 0.6916, 0.8607], ["Zr", "1a", 0.7807, 0.3843, 0.7216], ["O", "1a", 0.0733, 0.5954, 0.9026], ["O", "1a", 0.2138, 0.256, 0.2942], ["O", "1a", 0.3155, 0.7618, 0.544], ["O", "1a", 0.3358, 0.0069, 0.9359], ["O", "1a", 0.4482, 0.3698, 0.7642], ["O", "1a", 0.4697, 0.6304, 0.1752], ["O", "1a", 0.5707, 0.1211, 0.4586], ["O", "1a", 0.7136, 0.7542, 0.8036], ["O", "1a", 0.817, 0.5025, 0.442], ["O", "1a", 0.8163, 0.2733, 0.0268], ["O", "1a", 0.9744, 0.125, 0.6782], ["O", "1a", 0.9806, 0.8699, 0.2945]], "relaxed_in": "r²SCAN", "starting_structure": "a guess, made by putting other elements into another crystal's structure, and relaxing or resizing it with learned potentials"}, "values": {"stable_charges": null, "transition_levels": null, "formation_energy_with_fermi_level_at_valence_band_top_eV": null, "formation_energy_with_fermi_level_in_mid_gap_eV": null}, "ground_state": {"method": "r²SCAN", "program": "our DFT code", "energy_above_hull_meV_per_atom": 0, "magnetic_order": "none"}, "notes_on_the_results": {"notes": ["Charges from +1 to −1 were calculated, in a supercell of 76 atoms whose images lie 9.6 Å apart. There, at one mean-value k-point, away from Γ, VASP relaxed eleven defect structures with PBEsol, and then, with r²SCAN, the best at each charge that the defect held. A relaxation stops, often at its first step in the second functional, once it is predicted to gain under 4 meV more in the first or 8 meV in the second, and that gain is counted. One that runs out of steps may have up to 50 meV left. The size correction (after Kumagai and Oba) uses a static permittivity of 19 to 23 by axis. Of three sites it is on the one that is lowest at a charge of −1, by 0.02 and 0.09 eV in PBEsol. Its other charges were started only there, and on another site its levels may differ. Of the four sites that Lu has, only three were calculated.", "The band edges are HSE06's, by our DFT code, 6.0 eV apart. Aligned by the mean electrostatic potential, HSE06's valence-band top lies 0.89 eV below r²SCAN's, and its conduction-band bottom 0.39 eV above r²SCAN's, whose gap is 4.67 eV with the supercell's settings. Unless it is said below, a deep level stays put while those edges move, so its depth changes by that edge's shift.", "The defect's levels aren't settled, since r²SCAN puts Lu's 4f levels so high that they make much of the valence-band top, and would take a hole that belongs elsewhere.", "What follows is what came out all the same, and none of it is settled. As the Fermi level rises through the gap, the defect's charge goes from +1 to −1. (+1/−1) lies 1.17 eV above the valence-band top and 4.78 eV below the conduction-band bottom. It takes more than one electron at once, but there the charge 0 lies 0.04 eV higher, so near that a negative U isn't shown.", "At a charge of −1, it has 6 O at 2.08 to 2.32 Å, where Lu had 6 O at 2.16 to 2.32 Å. At a charge of +1, it has 6 O at 2.01 to 2.45 Å, where Lu had 6 O at 2.16 to 2.32 Å, and lies 0.4 Å off the site, and one O atom has moved 0.9 Å off its site, and two O have formed a bond of 1.53 Å.", "Formation energy, not settled: 0.02 eV with the Fermi level in mid-gap (0.66 eV at the valence-band top and −2.95 eV at the conduction-band bottom), under the conditions of growth that favour the defect most, with chemical potentials, counted from the elements at 0 K, of −4.85 eV for Mg and −8.08 eV for Lu, in equilibrium with O₂ gas at 1000 K and 1 bar, solid ZrO₂ from the Materials Project and solid MgO from the Materials Project. Where the energy is below zero, the defect would form until it had moved the Fermi level.", "At a charge of 0 the defect can capture an electron from the conduction-band bottom, which frees 4.82 eV. Its luminescence isn't settled, since its levels aren't, so these numbers are only for information. The atoms then move, by 3.0 amu^½ Å in mass-weighted distance, and give 1.29 eV to phonons, so the emission peaks at 3.54 eV. Of that relaxation, 0.33 eV is the correction for the cell's size, mostly for the ions' polarisation beyond it. The motion and its forces are only those within the cell. By the forces that set off that motion, the phonons' mean energy is 56 meV, and so the Huang–Rhys factor is 23. That makes the band 0.63 eV wide at half its height in the cold, and 0.71 eV at 300 K. The two states' parabolas cross 2.4 eV up, which is the classical barrier to capture without light. Any error in HSE06's gap passes into these energies. This capture is at the level (0/−1), 1.13 eV above the valence-band top and 4.82 eV below the conduction-band bottom. That isn't among the levels above, since the state at a charge of 0 misses being stable by 0.04 eV where it comes nearest. In that state, with one unpaired electron and 79% of the atoms' spin on two O, it has 6 O at 2.09 to 2.33 Å, where Lu had 6 O at 2.16 to 2.32 Å.", "Another form of this crystal is 2 meV per atom lower, so this one may be unstable to a distortion that this supercell can't hold."]}, "run_times": {"this_property": ["Our DFT code, r²SCAN single point (19 atoms, 48 k-points): 23 s on 4 vCPUs (AMD EPYC).", "Our DFT code, HSE06 single point with band energies (19 atoms, 3×3×3 k-mesh, bands at 9 k-points): 3.9 min on 16 vCPUs (AMD EPYC).", "Our DFT code, r²SCAN single point with band energies (19 atoms, 100 k-points, bands at 4 k-points): 18 s on 16 vCPUs (AMD EPYC).", "Our DFT code, r²SCAN DFPT Γ-point phonons, permittivity and Born charges with their ground state (19 atoms, 48 k-points, further k-points of its own for the field's response): 88 s on 16 vCPUs (AMD EPYC).", "pydefect, finite-size charge corrections, 22 runs: 2 to 4 s each on 4 vCPUs (AMD EPYC), summing to 58 s.", "Its runs, timed or not, include those on the perfect crystal, and any on an element, but not those behind its hull of competing phases."]}}